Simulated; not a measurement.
{"formula": "Ni2AsS2", "space_group": "P6_3/mmc", "property": "electric field gradients and quadrupole couplings", "method": {"name": "r²SCAN+rVV10", "program": "our DFT code", "known_error": "In our tests on 74 crystals, 83 quadrupole couplings of various elements lay typically 10% from the measured ones, and within 25% four times in five, though small ones can be far off."}, "notes": ["The gradients are for atoms at rest. Vzz is the tensor's principal value of largest size. A coupling is the size of eQVzz/h, for the isotope's tabulated quadrupole moment Q (Stone, IAEA, INDC(NDS)-0833, 2021).", "The gradient at Ni is less sure than the known error says. In our repeats of gradients over 0.3 × 10²¹ V/m² that passed our other checks, our DFT code's and VASP's sizes differed by over a quarter at 17 of 48 sites of Ni and 12 of 44 of Ir, against 4% of all others."], "caution": "Some of these results are doubtful; see the notes after them.", "structure": {"cell": {"a": 3.5, "c": 14.255}, "sites": [["Ni", "4e", 0, 0, 0.1593], ["As", "2c", "1/3", "2/3", 0.25], ["S", "4f", "1/3", "2/3", 0.5895]], "relaxed_in": "r²SCAN+rVV10", "starting_structure": "a calculated one from the Alexandria database"}, "values": {"sites": {"Ni": {"Vzz_1e21_V_per_m2": 0.45, "asymmetry": 0.0, "isotope": "61Ni", "quadrupole_coupling_size_MHz": 1.78, "highest_NQR_line_MHz": 0.888}, "As": {"Vzz_1e21_V_per_m2": 11.5, "asymmetry": 0.0, "Vzz_axis": "along c", "isotope": "75As", "quadrupole_coupling_size_MHz": 86.7, "highest_NQR_line_MHz": 43.3}, "S": {"Vzz_1e21_V_per_m2": -0.14, "asymmetry": 0.0, "isotope": "33S", "quadrupole_coupling_size_MHz": 0.228, "highest_NQR_line_MHz": 0.114}}}, "ground_state": {"method": "r²SCAN+rVV10", "program": "our DFT code", "energy_above_hull_meV_per_atom": 108, "magnetic_order": "none"}, "notes_on_the_results": {"notes": ["By Löwdin's projections, As's p orbital along the axis of Vzz holds 1.08 electrons, and the two across it 1.22 each on average. These counts move charge from anions to cations, so they compare only between sites with like neighbours, and to about 0.03 electron. In our tests an imbalance of under 0.2 electron followed the gradient poorly.", "At Ni and S, a coarser mesh of k-points may change the gradient by up to a quarter, or by 0.04 × 10²¹ V/m² where it is small."]}, "run_times": {"this_property": ["Our DFT code, r²SCAN+rVV10 single point with electric field gradients, 2 runs (10 atoms): 8 s (1,620 k-points) and 12 s (3,174 k-points) on 16 vCPUs (AMD EPYC).", "Our DFT code, r²SCAN+rVV10 single point (10 atoms, 784 k-points): 20 s on 4 vCPUs (AMD EPYC).", "Together these used 6.7 vCPU-minutes."]}}